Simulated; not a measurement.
{"formula": "CaF2", "space_group": "Fm-3m", "property": "the elastic constants, and the bulk, shear and Young's moduli", "method": {"name": "small strains, starting from the crystal as relaxed in vdW-DF3-opt2", "program": "VASP 6.6.1", "run_in": "vdW-DF3-opt2", "as_run": ["VASP strained the relaxed crystal, in vdW-DF3-opt2."], "in_general": "The cell is strained slightly along each independent direction, its atoms are relaxed, and the elastic constants are read from the stresses, in the ground state's own method and magnetic order. The moduli are Hill's means for a dense polycrystal at 0 K. They say how a perfect crystal gives at first, and nothing of when it yields or breaks. Our DFT code, VASP or ABINIT gives the forces and stresses, and our own scripts fit the constants to them. Outside our DFT code they also relax the atoms, and they correct VASP's stress for its cutoff."}, "notes": ["VASP strained the relaxed crystal, in vdW-DF3-opt2."], "structure": {"cell": {"a": 5.442}, "sites": [["Ca", "4a", 0, 0, 0], ["F", "8c", 0.25, 0.25, 0.25]], "relaxed_in": "vdW-DF3-opt2", "starting_structure": "a measured one from the Crystallography Open Database"}, "values": {"bulk_modulus_in_GPa": 86, "shear_modulus_in_GPa": 42, "Young's_modulus_in_GPa": 108}, "notes_on_the_results": {"notes": ["Elastic constants in GPa (atoms relaxed under strains of about 1%): C₁₁ = 166, C₁₂ = 45.7, C₄₄ = 33.0.", "A polycrystal, by Hill's mean: bulk modulus 85.7 GPa, shear modulus 42.0 GPa, Young's modulus 108 GPa, Poisson's ratio 0.29."]}, "run_times": {"this_calculation": ["The learned potential PET-OMat, finite-difference Hessian to precondition DFT's relaxation, 2 runs (3 atoms): 11 s each on 4 vCPUs (AMD EPYC).", "VASP, vdW-DF3-opt2 relaxation in a fixed cell for the elastic constants, 2 runs (3 atoms, 432 k-points, 2 steps): 25 to 45 s each on 16 vCPUs (AMD EPYC).", "Together these used 20 vCPU-minutes."]}}